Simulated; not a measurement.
{"formula": "Li(H2SeO3)(HSeO3)", "space_group": "Pc", "property": "relaxed structure and ground state", "method": {"name": "BLYP", "program": "dft", "in_general": "The crystal is relaxed with density functional theory in a plane-wave PAW code, using BLYP, a GGA functional, with spin. DFT starts from a learned potential's guess (PET-MAD or PET-OMat) where that lies near the starting structure, and from the starting structure too where the guess goes far. A few collinear magnetic orders are tried wherever a moment survives, and the relaxation keeps the starting symmetry unless such an order lowers it. All this is at 0 K, for perfectly ordered crystals, without zero-point energy, spin–orbit coupling, a Hubbard U or long-range dispersion forces."}, "values": {"volume_Å3_per_atom": 13.49, "density_g_per_cm3": 2.71, "formation_energy_eV_per_atom": -1.013, "band_gap_eV": 4.27, "least_direct_gap_eV": 4.27, "magnetic_order": "none"}, "structure": {"cell": {"a": 5.644, "b": 9.352, "c": 7.336, "beta": 123.25}, "sites": [["Li", "2a", 0, 0.1865, 0], ["H", "2a", -0.0252, 0.3527, 0.6154], ["H", "2a", 0.499, 0.2123, 0.5806], ["H", "2a", 0.9001, 0.1474, 0.3359], ["Se", "2a", 0.3248, 0.0972, 0.783], ["Se", "2a", 0.6018, 0.3524, 0.2423], ["O", "2a", 0.0815, 0.0301, 0.5305], ["O", "2a", 0.1563, 0.2386, 0.8121], ["O", "2a", 0.4016, 0.2562, 0.301], ["O", "2a", 0.5782, 0.1921, 0.7371], ["O", "2a", 0.8079, 0.2167, 0.2078], ["O", "2a", 0.8702, 0.4287, 0.4976]], "relaxed_in": "BLYP", "starting_structure": "a measured one, of the deuterated compound, from the Crystallography Open Database", "before_relaxation": {"space_group": "Pc", "cell": {"a": 5.447, "b": 7.903, "c": 7.148, "beta": 122.41}, "sites": [["Li", "2a", 0, 0.2433, 0], ["H", "2a", 0.0133, 0.3876, 0.6077], ["H", "2a", 0.4988, 0.2275, 0.5542], ["H", "2a", 0.9005, 0.1484, 0.3247], ["Se", "2a", 0.3295, 0.1008, 0.7674], ["Se", "2a", 0.6189, 0.3946, 0.2291], ["O", "2a", 0.0779, 0.0248, 0.519], ["O", "2a", 0.1717, 0.2737, 0.7975], ["O", "2a", 0.4168, 0.2912, 0.299], ["O", "2a", 0.5755, 0.2012, 0.7121], ["O", "2a", 0.8042, 0.2299, 0.1921], ["O", "2a", 0.9005, 0.4781, 0.4757]]}}, "measured": ["Measured at an unlisted temperature: a = 5.447 Å, b = 7.903 Å, c = 7.148 Å and β = 122.41° (Liminga and Tellgren, Acta Crystallographica B 38, 1551, 1982; COD 2107041). That crystal had deuterium in place of hydrogen. The relaxed volume is 24.6% larger. In the measured cell, the relaxed fractional coordinates put the farthest atom 0.47 Å from its measured place. One Li atom's 6 nearest O in the measured crystal lie at a mean of 2.16 Å, and in the relaxed one the same atoms lie at a mean of 2.40 Å. One Se atom's 3 nearest O in the measured crystal lie at a mean of 1.71 Å, and in the relaxed one the same atoms lie at a mean of 1.76 Å. Either the calculation or the measurement may be at fault, since published coordinates are often much less sure than the cell."], "notes_on_the_results": {"notes": ["Relaxed Li(H₂SeO₃)(HSeO₃): space group Pc, 24 atoms in the primitive cell, 13.49 Å³ per atom, 2.71 g/cm³", "Neighbours: Li has 5 O at 2.06 to 2.32 Å [LiO₅ square pyramid]. H1 and H3 have 1 O at 1.02 Å, and face 1 O at 1.63 to 1.64 Å (O–H···O 171 to 177°). H2 has 1 O at 1.00 Å, and faces 1 O at 1.86 Å (O–H···O 172°). Se1 and Se2 have 3 O at 1.68 to 1.86 Å [SeO₃ trigonal pyramid]. O1 and O2 have 1 H at 1.63 to 1.64 Å on another atom, 1 Se at 1.71 Å and 1 Li at 2.06 Å. O3 has 1 Se at 1.68 Å and 1 Li at 2.22 Å. O4 and O5 have 1 H at 1.00 to 1.02 Å, 1 Se at 1.83 to 1.86 Å and 1 Li at 2.09 to 2.32 Å. O6 has 1 H at 1.02 Å and 1 Se at 1.79 Å.", "The strongest bonds, judged by their lengths, form layers, and the shortest contact between those is Se–O at 3.56 Å.", "DFT ends in this structure from a learned potential's guess, which lay near the starting structure.", "Formation energy: −1.013 eV per atom, from bcc Li (space group Im-3m), H₂ molecules, trigonal Se (space group P3_121) and O₂ molecules.", "Magnetism: no moments survive from a start with parallel spins.", "Band gap (BLYP): 4.27 eV, direct, at the zone-boundary point k = (0.5, 0.5, 0). The valence bands are as high at the zone-boundary point k = (0.5, 0, 0), to within 0.01 eV. Here k is in the reciprocal axes of the conventional cell."]}, "run_times": {"this_calculation": ["The learned potential PET-MAD, first guess at the structure, which DFT may not use (24 atoms): 11 s on 4 vCPUs (Intel Xeon).", "BLYP single point (24 atoms, 40 k-points, spin-polarised): 16 s on 4 vCPUs (AMD EPYC).", "BLYP relaxation, 3 runs (24 atoms): from 9 s (120 k-points, 2 steps) to 29 s (40 k-points, 15 steps) on 16 vCPUs, summing to 63 s.", "BLYP single point with band energies (24 atoms, 36 k-points, bands at 95 k-points): 16 s on 16 vCPUs (AMD EPYC).", "BLYP single point with band energies, 2 runs (24 atoms, 36 k-points): 13 s (bands at 31 k-points) and 13 s (bands at 20 k-points) on 4 vCPUs (AMD EPYC).", "Together these used 25 vCPU-minutes."]}}